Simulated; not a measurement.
{"formula": "Ce2Ni12P7", "space_group": "P-6", "property": "electric field gradients and quadrupole couplings", "method": {"name": "r²SCAN", "program": "our DFT code", "known_error": "In our tests on 74 crystals, none a known magnet or with a U, 83 quadrupole couplings lay typically 10% from the measured ones, but small ones can be far off, and in four salts with nearly degenerate d orbitals Fe's Mössbauer splittings were mostly 1.6 to 3 times too large."}, "notes": ["The gradients are for atoms at rest. Vzz is the tensor's principal value of largest size. A coupling is the size of eQVzz/h, for the isotope's tabulated quadrupole moment Q (Stone, IAEA, INDC(NDS)-0833, 2021). A site's number counts its element's sites in the structure's order.", "Spin–orbit coupling is left out, which can move the gradients at and beside Ce. In our tests it moved some heavy elements' by next to nothing, and Bi's in Bi₂Se₃ by over half.", "The gradient at Ni1, Ni2, Ni3 and Ni4 is less sure than the known error says. In our repeats of gradients over 0.3 × 10²¹ V/m² that passed our other checks, our DFT code's and VASP's sizes differed by over a quarter at 17 of 48 sites of Ni and 12 of 44 of Ir, against 4% of all others.", "The remaining notes are on the crystal's structure and ground state.", "r²SCAN leaves the 4f electron of trivalent Ce at the Fermi level, which can make an insulator a metal. A partly filled 4f shell has several states in r²SCAN, and a calculation can end in one that is up to 0.1 eV per atom above the lowest.", "r²SCAN can give a metal moments that are too large, or that the real one lacks, and can choose the wrong order."], "caution": "Some of these results are doubtful; see the notes after them.", "structure": {"cell": {"a": 9.022, "c": 3.721}, "sites": [["Ce", "1a", 0, 0, 0], ["Ce", "1d", "1/3", "2/3", 0.5], ["Ni", "3j", 0.0995, 0.3929, 0], ["Ni", "3j", 0.3941, 0.2091, 0], ["Ni", "3k", 0.0466, 0.763, 0.5], ["Ni", "3k", 0.5499, 0.1222, 0.5], ["P", "1e", "2/3", "1/3", 0], ["P", "3j", 0.069, 0.6293, 0], ["P", "3k", 0.2681, 0.038, 0.5]], "relaxed_in": "r²SCAN", "starting_structure": "a calculated one from the Materials Project"}, "values": {"sites": {"Ce1": {"Vzz_1e21_V_per_m2": null}, "Ce2": {"Vzz_1e21_V_per_m2": null}, "Ni1": {"Vzz_1e21_V_per_m2": 2.76, "asymmetry": 0.06, "Vzz_axis": "at right angles to c (towards a neighbouring Ni)", "isotope": "61Ni", "quadrupole_coupling_size_MHz": 10.8, "highest_NQR_line_MHz": 5.41}, "Ni2": {"Vzz_1e21_V_per_m2": 1.47, "asymmetry": 0.69, "Vzz_axis": "at right angles to c", "isotope": "61Ni", "quadrupole_coupling_size_MHz": 5.75, "highest_NQR_line_MHz": 3.09}, "Ni3": {"Vzz_1e21_V_per_m2": 1.92, "asymmetry": 0.71, "Vzz_axis": "at right angles to c", "isotope": "61Ni", "quadrupole_coupling_size_MHz": 7.51, "highest_NQR_line_MHz": 4.06}, "Ni4": {"Vzz_1e21_V_per_m2": -0.73, "asymmetry": 0.88, "isotope": "61Ni", "quadrupole_coupling_size_MHz": 2.85, "highest_NQR_line_MHz": 1.6}, "P1": {"Vzz_1e21_V_per_m2": 4.4, "asymmetry": 0.03}, "P2": {"Vzz_1e21_V_per_m2": 2.67, "asymmetry": 0.85}, "P3": {"Vzz_1e21_V_per_m2": 2.31, "asymmetry": 0.26}}}, "ground_state": {"method": "r²SCAN", "program": "our DFT code", "energy_above_hull_meV_per_atom": 24, "magnetic_order": "ferromagnetic", "kind_of_order_is_decided_in_this_method": false}, "notes_on_the_results": {"notes": ["In 10²¹ V/m², Vzz comes out as −1.72 (asymmetry 0.09) at Ce1 and −2.83 (asymmetry 0.18) at Ce2. That isn't given as a value, since the f shell may be partly filled, and this calculation can't be relied on for which of its orbitals are filled.", "By Löwdin's projections, Ni1's d orbitals hold 8.88 electrons, and dxy + dx²−y² − (dxz + dyz)/2 − dz² is +0.10, with z along the axis of Vzz; Ni2's d orbitals hold 8.89 electrons, and dxy + dx²−y² − (dxz + dyz)/2 − dz² is +0.08, with z along the axis of Vzz; Ni3's d orbitals hold 8.88 electrons, and dxy + dx²−y² − (dxz + dyz)/2 − dz² is +0.05, with z along the axis of Vzz. These counts move charge from anions to cations, so they compare only between sites with like neighbours, and to about 0.03 electron. A positive imbalance makes Vzz more positive, but uneven p orbitals, which aren't counted, often outweigh it.", "At P1, P2 and P3, a coarser mesh of k-points may change the gradient by up to a quarter, or by 0.04 × 10²¹ V/m² where it is small.", "The gradients are those of the magnetic state, whose order, uneven filling of the orbitals or slight distortion can give a site a gradient or an asymmetry that the structure's symmetry forbids. Where it makes a site's atoms differ, the largest is given. Vzz runs from +2.48 to +2.76 at Ni1, from +1.25 to +1.47 at Ni2, from +1.68 to +1.92 at Ni3, from −0.73 to +0.72 at Ni4 and from −2.44 to +2.67 at P2. An NQR line leaves out the hyperfine field of that order, which would split it.", "Where the asymmetry is near 1, Vzz's sign and axis say little.", "The remaining notes are on the crystal's structure and ground state.", "The magnetic order is undecided, since the lowest states are too close to rank with confidence.", "A distortion to a lower symmetry shifts atoms by up to 0.01 Å, which is averaged out in the structure that is given."]}, "run_times": {"this_property": ["Our DFT code, r²SCAN single point with electric field gradients, 2 runs (42 atoms, spin-polarised): 23 min (96 k-points) and 68 min (192 k-points) on 16 vCPUs (AMD EPYC).", "Our DFT code, r²SCAN single point (42 atoms, 168 k-points, spin-polarised): 30 min on 32 vCPUs (AMD EPYC).", "Together these used 40 vCPU-hours."]}}